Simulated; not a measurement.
{"formula": "RbInVBr6", "space_group": "P-31c", "property": "magnetic ordering temperature, exchange couplings and magnons", "method": {"name": "r²SCAN+U+rVV10 (U = 1 eV on V) fit to collinear orders' energies, with a classical Monte Carlo", "program": "The DFT code and UppASD 6.0.2", "known_error": "On oxides and fluorides with a U it was mostly too low, and came within a quarter of the measured ordering temperature for 7 of 9 in our first test but only 1 of 11 in a second, where it gave 0.1 to 2 times the measured one, and it was far too high for a ferromagnetic iodide."}, "notes": ["These values belong to the calculated collinear order, which may well not be the real one, and another order would have others.", "The couplings are from the energies of collinear orders, with the relaxed crystal held. 9 runs were made, in cells of up to 36 atoms. The k-meshes have 8 to 32 points.", "The model leaves out anisotropy, which can hold a collinear order against a small gain.", "The Curie–Weiss temperature is much rougher than an ordering temperature, and can have the wrong sign where couplings compete.", "A coupling's neighbours are the number of such pairs that an atom of its first site has, on average.", "With the same couplings, quantum spins S would have mean-field and Curie–Weiss temperatures (S + 1)/S times as large as these classical ones.", "With a U the couplings and magnons may still be too strong. Classical spins order too low, which can hide that in the temperature.", "The remaining notes are on the crystal's structure and ground state.", "In our tests on five chlorides and bromides, the gap in r²SCAN with a U was up to 1.5 eV too narrow.", "r²SCAN+U+rVV10 can choose the wrong magnetic order, or give one to a crystal that really has none."], "caution": "Some of these results are doubtful; see the notes after them.", "values": {"neel_temperature_K": null, "mean_field_temperature_K": null, "curie_weiss_temperature_K": -24, "model_keeps_the_order": false, "magnon_bandwidth_meV": null, "mean_spins_with_what_they_induce_μB": {"V": 3.0}, "chief_couplings": [{"pair": "V–V", "distance_Å": 6.86, "neighbours": 6, "spins": "67% opposed", "J_meV": -1.02}]}, "structure": {"cell": {"a": 6.859, "c": 15.122}, "sites": [["Rb", "2b", 0, 0, 0], ["In", "2c", "1/3", "2/3", 0.25], ["V", "2d", "2/3", "1/3", 0.25], ["Br", "12i", 0.0055, 0.3676, 0.6491]], "relaxed_in": "r²SCAN+U+rVV10 (U = 1 eV on V)", "starting_structure": "a calculated one from the Alexandria database"}, "ground_state": {"method": "r²SCAN+U+rVV10", "program": "dft", "energy_above_hull_meV_per_atom": 25, "magnetic_order": "antiferromagnetic"}, "notes_on_the_results": {"notes": ["They are fitted to E = −Σ J e·e over pairs of unit vectors, so a positive J favours parallel spins. There are 2 couplings, out to 8.5 Å, which take in those of longer bonds. Of the couplings, 1 is too small to tell from none, and taken as none. The fit misses the energies by 0.00 meV per spin, where those energies span 4.1 meV per spin.", "All of one atom's couplings add up to: V +2.03 meV. In such a sum each counts as positive where it favours this order. In the model, parallel spins lie 4.1 meV per spin above this order, with the structure held.", "Cooled in UppASD, the model ends in a spiral or canted state, 0.51 meV per spin below this order. That gain is 33.3% of the cooled state's energy. In that state the V–V pairs at 6.86 Å that are parallel in this order have a mean cosine of −0.50, and the V–V pairs at 6.86 Å that are opposed in this order have a mean cosine of −0.50.", "In a classical Monte Carlo (UppASD) the cooled state orders at 3.7 K, against 12 K in mean field. Since that state isn't the collinear order that was calculated, neither of its temperatures is given as a value. In one direction its order has next to no stiffness, since its layers or chains are hardly coupled or since couplings cancel, and a lone layer or chain of such spins never quite orders. So the Monte Carlo's figure is only an estimate: the temperature at which the order spreads across the finite sample that was simulated, or across one of its layers. Whether and where the real crystal orders would depend on its anisotropy and on quantum fluctuations, which are left out."]}, "run_times": {"this_property": ["r²SCAN+U+rVV10 single point, 9 runs (spin-polarised): from 15 s (18 atoms, 32 k-points) to 53 s (36 atoms, 12 k-points) on 16 vCPUs (Intel Xeon), summing to 4.1 min.", "UppASD, classical Heisenberg Monte Carlo temperature scan with the model's ground state (4 spins and 12 couplings per cell, supercells of some thousands of spins): 32 s on 16 vCPUs (Intel Xeon).", "Together these used 74 vCPU-minutes."]}}